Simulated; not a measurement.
{"formula": "Y4BiSb3", "space_group": "Pm-3m", "property": "band gap", "method": {"name": "HSE06, without phonons or spin–orbit coupling, but for the values that name the coupling", "program": "dft", "known_error": "In our tests HSE06 closed several narrow gaps, of up to 0.3 eV, and an optical one of 0.75 eV. A zero can also be false where the real crystal has a lower symmetry."}, "structure": {"cell": {"a": 6.211}, "sites": [["Y", "1a", 0, 0, 0], ["Y", "3c", 0, 0.5, 0.5], ["Bi", "1b", 0.5, 0.5, 0.5], ["Sb", "3d", 0.5, 0, 0]], "relaxed_in": "r²SCAN+rVV10", "starting_structure": "a calculated one from the Alexandria database"}, "values": {"band_gap_eV": 0.0, "band_gap_with_spin_orbit_eV": 0.0}, "ground_state": {"method": "r²SCAN+rVV10", "program": "dft", "energy_above_hull_meV_per_atom": 3, "band_gap_eV": 0.0, "band_gap_with_spin_orbit_eV": 0.0, "magnetic_order": "none"}, "notes_on_the_results": {"notes": ["The valence and conduction bands overlap, by at least 0.31 eV.", "When HSE06 is made self-consistent with spin–orbit coupling, any gap is still under 0.05 eV."]}, "run_times": {"this_property": ["HSE06 single point with band energies (8 atoms, 54 k-points, bands at 4 k-points): 20 s on 16 vCPUs (AMD EPYC).", "HSE06+SOC single point with band energies (8 atoms, 54 k-points, bands at 2 k-points): 94 s on 32 vCPUs (AMD EPYC).", "Together these used 55 vCPU-minutes."]}}